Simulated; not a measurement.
{"formula": "Sr2Rh3PtSn4", "space_group": "P-4m2", "property": "orbital make-up of the electronic states", "method": {"name": "r²SCAN, with Löwdin's projections of the states", "program": "our DFT code", "known_error": "In our tests on 61 crystals, our DFT code and VASP agreed within 0.05 eV on a centre and 1 point on a share nine times in ten, but another choice of orbitals often changes a share by 10 to 60% of itself, and typically moves a centre by 0.1 eV, or by 0.3 for an early metal's d and 0.7 for a metal's p."}, "notes": ["Our DFT code projects the states on free atoms' orbitals, made orthogonal by Löwdin's method, and our own script averages over energy, so counts and shares are approximate.", "A shell's centre is the mean energy of the middle 80% of its filled states, over all its element's atoms, and its marks are the means around their 10% and 90% points. Its count includes its share of the bonds, so a formally empty shell has one too.", "Energies are from the Fermi level, and states are counted down to −12 eV, or −17 for Sn 5s and Sn 5p. A shell may have gaps between its marks, so its centre is a mean and needn't be a level. Weight in a distant band can pull a mark far out, and the centre too.", "Densities of states are of both spins, and are converged to about 5%, except beside narrow peaks and in dips. Those at the Fermi level are averaged over about 0.1 eV, so beside a steep edge they take in its tail.", "The rest of the states lies in shells that aren't named, such as most elements' outer s, or in no orbital, as between the atoms. Most metals' empty p shells aren't projected on, so their neighbours' counts and shares take in part of that weight.", "The empty d shell of Sr is projected on for the shares, and not for the counts.", "The d shell of Sr is wide enough to take in part of the neighbours' states, so its weight at the Fermi level can be too high.", "These states are calculated without spin–orbit coupling, which would split Pt 5d and Sn 5p."], "values": {"filled_shells": {"Rh 4d": {"electrons_per_atom": 8.6, "centre_eV": -2.28, "lower_mark_eV": -3.9, "upper_mark_eV": -1.0}, "Pt 5d": {"electrons_per_atom": 9.2, "centre_eV": -3.51, "lower_mark_eV": -4.8, "upper_mark_eV": -2.0}, "Sn 5s": {"electrons_per_atom": 1.5, "centre_eV": -7.82, "lower_mark_eV": -9.3, "upper_mark_eV": -3.2}, "Sn 5p": {"electrons_per_atom": 2.8, "centre_eV": -3.1, "lower_mark_eV": -5.5, "upper_mark_eV": -0.5}}, "states_at_the_fermi_level_per_eV_per_atom": 0.71, "mean_states_per_eV_per_atom_in_ranges_from_the_fermi_level": {"−1.5 to 0 eV": 0.55, "−0.3 to 0 eV": 0.68, "0 to 0.3 eV": 0.6, "0 to 1.5 eV": 0.47}, "shares_at_the_fermi_level_percent": {"Rh 4d": 36, "Sn 5p": 31, "Sr 4d": 15, "Pt 5d": 8, "Sn 5s": 4, "the rest": 8}, "states_at_the_fermi_level_per_eV_per_atom_of_its_element": {"Sr 4d": 0.51, "Rh 4d": 0.84, "Pt 5d": 0.55, "Sn 5s": 0.068, "Sn 5p": 0.54}}, "structure": {"cell": {"a": 4.616, "c": 10.552}, "sites": [["Sr", "2g", 0, 0.5, 0.2439], ["Rh", "1a", 0, 0, 0], ["Rh", "2g", 0, 0.5, 0.6266], ["Pt", "1b", 0.5, 0.5, 0], ["Sn", "1c", 0.5, 0.5, 0.5], ["Sn", "1d", 0, 0, 0.5], ["Sn", "2g", 0, 0.5, 0.8744]], "relaxed_in": "r²SCAN", "starting_structure": "a calculated one from the Alexandria database"}, "ground_state": {"method": "r²SCAN", "program": "our DFT code", "energy_above_hull_meV_per_atom": 39, "magnetic_order": "none"}, "notes_on_the_results": {"notes": ["Within 1.5 eV of the Fermi level the density of states, per eV and atom and averaged over about 0.1 eV, is highest (0.82) at the lower end of that range. Within 1.5 eV of the Fermi level it is lowest (0.35) at +1.40 eV."]}, "run_times": {"this_property": ["Our DFT code, r²SCAN single point with density of states, 2 runs (10 atoms, 256 k-points, 1,372-point k-mesh for the density of states): 28 to 38 s each on 16 vCPUs (AMD EPYC).", "Of these, the runs added for the analysis of the shells (methods run: r²SCAN) used 10 vCPU-minutes.", "Of these, the runs added for the analysis of the Fermi level (methods run: r²SCAN) used 7.5 vCPU-minutes.", "A calculation may also rest on runs that weren't added for it."]}}